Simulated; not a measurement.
{"formula": "CuMg3Sn2S8", "space_group": "Imm2", "property": "band gap", "method": {"name": "HSE06, without phonons or spin–orbit coupling", "program": "dft", "known_error": "In our tests on 44 magnetic insulators of 3d metals, HSE06 missed the measured gap, mostly an edge of absorption, by 0.7 eV on average, and was usually too wide."}, "notes": ["The least direct gap is taken within one spin.", "HSE06's band edges were sought on its k-mesh, at points where the ground state's bands lie at or near their edges, and where its own levels pointed to a narrower gap. So a place that symmetry doesn't fix is usually taken from those bands, and is only rough.", "HSE06 with spin–orbit coupling isn't set up here for magnets.", "Spin–orbit coupling, which is left out, may change this gap.", "Coordinates of k are in the reciprocal axes of the conventional cell.", "The remaining notes are on the crystal's structure and ground state.", "r²SCAN can give a metal moments that are too large, or that the real one lacks, and can choose the wrong order."], "structure": {"cell": {"a": 7.375, "b": 7.531, "c": 10.474}, "sites": [["Cu", "2a", 0, 0, 0], ["Mg", "2b", 0, 0.5, 0.2823], ["Mg", "4c", 0.2503, 0, 0.3897], ["Sn", "4d", 0, 0.2502, 0.6402], ["S", "4c", 0.24, 0, 0.6346], ["S", "4c", 0.2524, 0, 0.1409], ["S", "4d", 0, 0.23, 0.4017], ["S", "4d", 0, 0.2585, 0.8821]], "relaxed_in": "r²SCAN", "starting_structure": "a calculated one from the Materials Project"}, "values": {"band_gap_eV": 0.08, "gap_type": "indirect, but nearly direct", "valence_top_at": "Γ", "conduction_bottom_at": "near k = (0, 0.48, 0)", "least_direct_gap_eV": 0.11, "least_direct_gap_at": "near k = (0, 0.48, 0)", "band_gap_with_spin_orbit_eV": null, "sizes_of_the_largest_moments_within_atomic_spheres_μB": {"Cu": 0.49, "S": 0.12}}, "ground_state": {"method": "r²SCAN", "program": "dft", "energy_above_hull_meV_per_atom": 64, "band_gap_eV": 0.0, "band_gap_with_spin_orbit_eV": 0.0, "magnetic_order": "ferromagnetic"}, "notes_on_the_results": {"notes": ["Both edges belong to the minority spin.", "The remaining notes are on the crystal's structure and ground state.", "The ground state's Fermi level lies about 0.3 eV below a gap of about 0.6 eV, with 1 hole between them for every 14 atoms."]}, "run_times": {"this_property": ["HSE06 single point with band energies, 3 runs (14 atoms, 4×4×4 k-mesh, spin-polarised): from 15 min (bands at 7 k-points) to 17 min (bands at 6 k-points) on 16 vCPUs (AMD EPYC), summing to 47 min.", "PBEsol+U single point (14 atoms, 2×2×2 k-mesh, spin-polarised): 8 s on 4 vCPUs (AMD EPYC).", "HSE06 single point (14 atoms, 4×4×4 k-mesh, spin-polarised): 21 min on 16 vCPUs (AMD EPYC).", "Together these used 18 vCPU-hours."]}}